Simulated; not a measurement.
{"guest": "Sn", "face": "Pd(100)", "about": "Sn in place of Pd, from the face inwards. That bears on whether it gathers at the face of a growing film of Pd, or is buried in it.", "method": "Plane-wave PAW DFT in VASP 6.6.1, with its usual datasets at 450 eV. rev-vdW-DF2 made the structures, from the proposals of the learned potential PET-MAD. RPBE, BEEF-vdW and r²SCAN+rVV10 are single points on those, with all lengths scaled to each one's own lattice. The face is an ideal one, in a small cell with no other defect, and energies are electronic unless they say otherwise. The slab is Pd48, 9.7 Å thick with its lowest 16 atoms held, in a cell of 0.61 nm² by 23.3 Å. Its k-mesh is 3×3 for structures and 5×5 for energies, which are extrapolated from a Gaussian smearing of 0.2 eV, and have a dipole correction. The slab's runs have no spin, and each state was tested for a magnet from one start in rev-vdW-DF2. Against rev-vdW-DF2's, lengths are +1.8% in RPBE, +1.8% in BEEF-vdW, -0.3% in r²SCAN+rVV10. The guest is counted from solid α-Sn, and the atom that it replaces from solid Pd.", "search": "One Pd atom was replaced in each of 3 of its planes. At each site, PET-MAD relaxed 32 starts up to 1.5 Å off the site, and DFT the lowest one or two that stayed within 2.4 Å of it and left the other atoms on theirs. Any structure in which whole planes of the film had slid was set aside, even if lower, since these values are for the unfaulted film. The guest may be lower between the atoms, on top of the face, or where a neighbour has filled the site, none of which is sought here, and nor is any barrier.", "known_errors": ["Our check against measurements, mostly quoted ones, had only lone atoms in pure metals, with no halogen and only two on a lattice site. It added the interstitials' zero-point energies. For the deepest H's energy against the enthalpy of solution in the bulk, in 14 cases (H), rev-vdW-DF2 was off by a mean 0.11 eV (24% of their mean size), and by 21% in the changes between them, which met our mark. The first figure is 42% in RPBE, 52% in BEEF-vdW and 23% in r²SCAN+rVV10. For the face's state against the deepest, beside the enthalpy of segregation, in 15 cases (C, S, Si and H), rev-vdW-DF2 was off by a mean 0.29 eV (23% of their mean size), and by 56% in the changes between them, which missed our mark. The first figure is 25% in RPBE, 25% in BEEF-vdW and 30% in r²SCAN+rVV10. Those on a lattice site were off by 0.70 eV (50%) and 0.75 eV (79%), against measurements that we had marked beforehand as weak.", "In random samples, the differences between a case's states and tops moved by a mean 0.01 eV (1% of their mean size) and at most 0.10 eV, in 174 cases, with two more k-points each way in rev-vdW-DF2. Lone atoms' formation energies then moved by a mean 0.01 eV (1% of their mean size) and at most 0.14 eV, in 171 cases. The Bader charges' grid wasn't tested.", "Our DFT code, a second code with its own datasets, differed on the energies between states and tops by a mean 0.02 eV (1% of their mean size) and at most 0.14 eV, in 122 cases, and in r²SCAN+rVV10 by a mean 0.02 eV (1% of their mean size) and at most 0.15 eV, in 122 cases. It didn't repeat the formation energies.", "On lattice sites, a larger slab moved those differences in rev-vdW-DF2 by a mean 0.11 eV (13% of their mean size) and at most 0.53 eV, in 18 cases, and the formation energies by a mean 0.09 eV (5% of their mean size) and at most 0.59 eV, in 20 cases.", "Between the atoms, a larger slab moved those differences in rev-vdW-DF2 by a mean 0.08 eV (4% of their mean size) and at most 0.37 eV, in 9 cases, and the formation energies by a mean 0.05 eV (4% of their mean size) and at most 0.20 eV, in 9 cases.", "With three times the starts, on the same potential, 1 of 119 states and 1 of 15 tops were new or over 0.05 eV lower."], "sites": [{"site_under_the_outermost_atoms_Å": 0.0, "the_guest_lies": "in the site", "formation_energy_eV": {"rev-vdW-DF2": -2.6, "RPBE": -2.28, "BEEF-vdW": -2.36, "r²SCAN+rVV10": -2.66, "range": "0.38 eV, 15% of their mean size", "signs": "agree"}, "energy_over_that_at_3.9_Å_eV": {"rev-vdW-DF2": -0.36, "RPBE": -0.14, "BEEF-vdW": -0.11, "r²SCAN+rVV10": -0.28, "range": "0.25 eV, 112% of their mean size", "signs": "agree"}, "in_rev-vdW-DF2": {"move_off_the_site_Å": 0.14, "height_over_the_clean_face's_outermost_atoms_Å": 0.14, "nearest_neighbours_Å": {"Pd": [2.77, 2.77, 2.77, 2.77, 2.83, 2.83, 2.84, 2.84]}, "bader_charge_e": 0.71, "largest_move_of_a_film_atom_Å": 0.04, "it_and_its_neighbours_Å": "Sn 0.00 0.00 0.14; Pd -1.95 -1.95 0.03; Pd -1.95 1.95 0.03; Pd 1.96 -1.95 0.03; Pd 1.96 1.95 0.03; Pd 0.00 -1.96 -1.91; Pd 0.00 1.96 -1.91; Pd -1.96 0.00 -1.91; Pd 1.96 0.00 -1.91"}}, {"site_under_the_outermost_atoms_Å": 1.9, "the_guest_lies": "in the site", "formation_energy_eV": {"rev-vdW-DF2": -2.33, "RPBE": -2.24, "BEEF-vdW": -2.34, "r²SCAN+rVV10": -2.49, "range": "0.25 eV, 11% of their mean size", "signs": "agree"}, "energy_over_that_at_3.9_Å_eV": {"rev-vdW-DF2": -0.1, "RPBE": -0.1, "BEEF-vdW": -0.09, "r²SCAN+rVV10": -0.11, "range": "0.02 eV, of values near zero", "signs": "agree"}, "in_rev-vdW-DF2": {"move_off_the_site_Å": 0.1, "height_over_the_clean_face's_outermost_atoms_Å": -1.83, "nearest_neighbours_Å": {"Pd": [2.75, 2.75, 2.75, 2.75, 2.76, 2.76, 2.76, 2.76, 2.82, 2.82, 2.82, 2.82]}, "bader_charge_e": 0.96, "largest_move_of_a_film_atom_Å": 0.09, "it_and_its_neighbours_Å": "Sn 0.00 0.00 -1.83; Pd 0.00 -1.97 0.08; Pd 0.00 1.97 0.08; Pd -1.97 0.00 0.08; Pd 1.97 0.00 0.09; Pd 1.95 1.95 -1.89; Pd -1.95 1.95 -1.89; Pd -1.95 -1.95 -1.89; Pd 1.95 -1.95 -1.89; Pd 0.00 1.95 -3.87; Pd -1.95 0.00 -3.87; Pd 0.00 -1.95 -3.87; Pd 1.95 0.00 -3.87"}}, {"site_under_the_outermost_atoms_Å": 3.9, "the_guest_lies": "in the site", "formation_energy_eV": {"rev-vdW-DF2": -2.24, "RPBE": -2.14, "BEEF-vdW": -2.25, "r²SCAN+rVV10": -2.37, "range": "0.23 eV, 10% of their mean size", "signs": "agree"}, "in_rev-vdW-DF2": {"move_off_the_site_Å": 0.05, "height_over_the_clean_face's_outermost_atoms_Å": -3.83, "nearest_neighbours_Å": {"Pd": [2.77, 2.77, 2.77, 2.77, 2.78, 2.78, 2.78, 2.78, 2.8, 2.8, 2.8, 2.8]}, "bader_charge_e": 0.92, "largest_move_of_a_film_atom_Å": 0.09, "it_and_its_neighbours_Å": "Sn 0.00 0.00 -3.83; Pd -1.96 1.96 -3.85; Pd 1.96 1.96 -3.85; Pd -1.96 -1.96 -3.85; Pd 1.96 -1.96 -3.85; Pd 0.00 1.96 -1.86; Pd -1.96 0.00 -1.86; Pd 1.96 0.00 -1.86; Pd 0.00 -1.96 -1.86; Pd -1.96 0.00 -5.83; Pd 1.96 0.00 -5.83; Pd 0.00 1.96 -5.83; Pd 0.00 -1.96 -5.83"}}], "run_times": ["rev-vdW-DF2 single points on a crystal at several volumes in VASP, 2 runs (1 to 2 atoms): 374 to 444 s each on 16 vCPUs (AMD EPYC).", "RPBE single points on a crystal at several volumes in VASP, 2 runs (1 to 2 atoms): 25 to 39 s each on 16 vCPUs (AMD EPYC, Intel Xeon).", "BEEF-vdW single points on a crystal at several volumes in VASP, 2 runs (1 to 2 atoms): 225 to 406 s each on 16 vCPUs (Intel Xeon).", "r²SCAN+rVV10 single points on a crystal at several volumes in VASP, 2 runs (1 to 2 atoms): 84 to 303 s each on 16 vCPUs (AMD EPYC).", "a search with the learned potential PET-MAD, 4 runs (48 atoms): 38 to 53 s each on 16 vCPUs (AMD EPYC).", "rev-vdW-DF2 relaxation of a slab in VASP, with the learned potential PET-MAD choosing the steps, 5 runs (48 atoms): 426 to 795 s each on 16 vCPUs (AMD EPYC, Intel Xeon).", "rev-vdW-DF2 single point on a slab in VASP, with Bader's charges by critic2, 4 runs (48 atoms): 411 to 709 s each on 16 vCPUs (AMD EPYC, Intel Xeon).", "RPBE, BEEF-vdW and r²SCAN+rVV10 single points on a slab in VASP, 4 runs (48 atoms): 1,768 to 3,433 s each on 16 vCPUs (AMD EPYC, Intel Xeon).", "rev-vdW-DF2 test for spin in VASP, 4 runs (48 atoms): 1,080 to 4,010 s each on 16 vCPUs (AMD EPYC)."]}